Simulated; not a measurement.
{"formula": "LaAuSn", "space_group": "P6_3mc", "property": "Bader charges", "method": {"name": "r²SCAN, with Bader's analysis of the density", "program": "our DFT code", "known_error": "In our tests on over 100 crystals, our DFT code's and VASP's mean charges of an element differed by 0.01 e in the median, and by about 0.3 e at most, in perchlorates, where our DFT code's match a calculation with all the electrons."}, "notes": ["A Bader charge is not an oxidation state: in a salt it's usually smaller, and in an alloy it also counts how the atoms share the space.", "Our own script averages the atoms' charges, and gives any maximum of the density on a bond between two like atoms of a non-metal or metalloid to those atoms.", "Electrons between the atoms, as in an electride, count as an atom's unless the density has a maximum there.", "The values leave out spin–orbit coupling."], "caution": "The crystal's structure or ground state is in some doubt; see the notes after the results.", "values": {"mean_charges_e": {"La": 1.57, "Au": -1.2, "Sn": -0.37}, "mean_basin_volumes_Å3": {"La": 22.9, "Au": 28.6, "Sn": 27.6}}, "structure": {"cell": {"a": 4.759, "c": 8.074}, "sites": [["La", "2a", 0, 0, 0], ["Au", "2b", "1/3", "2/3", 0.2035], ["Sn", "2b", "1/3", "2/3", 0.7753]], "relaxed_in": "r²SCAN", "starting_structure": "a calculated one from the Materials Project"}, "ground_state": {"method": "r²SCAN", "program": "our DFT code", "energy_above_hull_meV_per_atom": 0, "magnetic_order": "none"}, "notes_on_the_results": {"notes": ["The remaining notes are on the crystal's structure and ground state.", "The ground state's bands, in r²SCAN, touch or overlap only slightly, and that functional can close a real gap.", "Spin–orbit coupling takes the ground state's density of states at the Fermi level from 0.11 to 0.08 per eV per atom."]}, "run_times": {"this_property": ["Our DFT code, r²SCAN single point with Bader charges (6 atoms, 726 k-points): 29 s on 4 vCPUs (Intel Xeon)."]}}